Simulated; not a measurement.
{"reaction": "[Ga(H₂O)₆]³⁺ + C₅H₅N ⇌ [Ga(C₅H₅N)(H₂O)₅]³⁺ + H₂O", "what": "Binding of C₅H₅N, to give Ga(III) with 1 × pyridine, at a net charge of +3", "ligand": {"name": "pyridine", "as_a_neutral_molecule": "C₅H₅N", "SMILES_without_its_movable_protons,_and_with_its_donors_numbered": "c1cccc[n:1]1"}, "about": "An equilibrium in water at 25 °C and infinite dilution, of the sort that decides what wet etches, cleans and polishes dissolve and keep in solution. A complex here has one central atom, and is given in its lowest form found, with whatever number of bound waters that has. Ions and ligands are crossed to fill series, so many of these species would really precipitate, polymerise or react further, or form too slowly to be seen, and none of that is considered.", "series": ["Binding of C₅H₅N, to give M(III) with 1 × pyridine, at a net charge of +3", "Binding of L, with a charge of 0, to give Ga(III) with 1 × L, at a net charge of +3", "Binding of C₅H₅N, to give Ga(III) with n × pyridine, at a net charge of +3"], "method": {"solvent": "There are two models of the water, both inside a continuum. The fuller one gives each solute 12 explicit outer waters, beyond any that are bound to its centre. The other has no outer waters. The continuum has no hydrogen bonds, and hydrates small or highly charged ions too weakly, so without outer waters a reaction that neutralises charge is often too favourable by many powers of ten.", "structures": "The learned potential OrbMol-v2, with a cheap continuum and corrections from DFT, searched the number of bound waters, the donors, the protons' places, the shape and the conformation. The lowest forms were then relaxed in B3LYP-D4 by PySCF, in C-PCM water with SMD's radii, with def2-SVP on H to F, def2-TZVP on heavier atoms (less the main groups' f functions), and diffuse functions on N, chalcogens and halogens. They were ranked by their free energy in ωB97M-V, the main method, less 8 kJ/mol for each bound water, which is our estimate of its gain from outer waters. The lowest was given outer waters, as were any close second and any likely form with one or two more bound waters, which may last only among outer ones. The lowest of those was then taken, by that method and the potential's vibrations, or by DFT's own where those were in doubt. It's used in every method. The model with no outer waters uses the form from which that cluster was begun, which needn't be its own lowest. Except under its clusters, a species is described below as it is with no outer waters.", "outer_waters": "The learned potential searched about 250 arrangements of the outer waters on that form, and B3LYP-D4 relaxed the whole of the likeliest cluster in which the solute keeps its protons and ligands. Its vibrations are from one-sided differences of DFT's forces, less the potential's estimate of their anharmonic error. A solute X has the chemical potential of X(H₂O)₁₂, less that of (H₂O)₁₂ at a twelfth of the liquid's concentration. One minimum so stands for the liquid's many arrangements. Bound waters may come off as it relaxes, which leaves more than 12 outer ones, and those further ones are subtracted at water's own chemical potential. The solute's conformation isn't searched again among the waters, so it may keep an inner hydrogen bond that they would really open. A free ligand, or an ion with only water's ligands, usually has the mean of two or three independent searches. Any CCSD(T) value with outer waters is ωB97M-V's, plus what CCSD(T) changes in the reaction without them, in which each proton is for this counted as H₃O⁺ less H₂O. There is none if a species has another form among the waters.", "free_energies": "All methods share the terms for nuclear motion: a rigid rotor with B3LYP-D4's unscaled harmonic vibrations, from differences of its forces, with Grimme's free-rotor entropy for modes under about 100 cm⁻¹. Small imaginary wavenumbers, which waters' nearly free turns often give, count as real. The terms include the spin's multiplicity and the symmetry number, which for a complex and its clusters is that of its donors on the nearest ideal polyhedron, halved if it's chiral and its ligand isn't. A linear complex has the whole molecule's, if that is larger. Other forms, conformers and orbital degeneracy aren't counted. Solutes are at 1 mol/L, and water is the pure liquid.", "energies": "Final energies are single points by PySCF, in the def2-TZVPD basis with density fitting, in SMD's continuum of water at 25 °C, with SMD18's radii for Br and I and at least 2 Å for each metal. Elements past Kr have def2's scalar-relativistic core potentials, and there is no other relativity, no spin–orbit coupling and no counterpoise correction. The second continuum is C-PCM, with 1.2 times the van der Waals radii (1.32 Å for H, and at least 2.4 Å for metals) and no surface tensions. The values in a vacuum are on the same structures. There most ions with two or more negative charges don't bind their last electrons, which only the basis holds in. CCSD(T) is a composite estimate of its basis limit in a vacuum, with ωB97M-V's solvation energy added: Hartree–Fock in quadruple zeta, MP2's correlation extrapolated from triple and quadruple zeta (both by PySCF), and Psi4's DLPNO-CCSD(T) less its local MP2 in triple zeta, with its normal cut-offs, but for a tight one on pairs and looser ones on triples. The bases are jun-cc-pV(n+d)Z for H, B to F and Al to Cl, cc-pwCVnZ for the d block, and aug-cc-pwCVnZ less its highest diffuse shell for the heavier p block, with core potentials from Cu on. The d block's outer cores and the heavier p block's d shells are correlated, and other cores are frozen. On 14 small reactions of ours, the local approximation was 0.014 eV (0.6% of their mean size) from canonical CCSD(T) on average, and at most 0.04 eV (3%), and bound every complex a little too weakly.", "water": "With outer waters, a water molecule's chemical potential is the step from (H₂O)₁₂ to (H₂O)₁₃, by the means of about 16 searches of each. Without them, it's that of one molecule in the continuum, at 55.34 mol/L.", "properties": "Charges, spins and Wiberg's bond orders are of ωB97M-V's orbitals in SMD, in intrinsic atomic orbitals that are built on the free atoms' Hartree–Fock orbitals. The frontier levels are that calculation's too, where the lowest empty one is often a diffuse state, and the dipole is about the centre of mass.", "tests": "Of 464 species that were searched again with twice the starts, 13 came out over 14 kJ/mol lower with outer waters, which is 2.5 powers of ten in a constant, and 13 as much higher. The largest fall was 25 kJ/mol. Of 925 searches of outer waters on ions that had several, 1 ended over 25 kJ/mol above their middle one, or the lower of two. Such a stray is left out, but wouldn't be noticed in a complex with a ligand, which nearly always has only one. In 189 reactions with no outer waters, ωB97M-V/def2-QZVPPD was 2.9 kJ/mol from the main method on average (4.2% of their free energies' mean size). In 189 reactions with no outer waters, ωB97M-V by Psi4 was 0.9 kJ/mol from the main method on average (1.3% of their free energies' mean size).", "runs": "The runs below include those on rival forms, whose warnings needn't apply to the forms that are used."}, "results": [{"model": "with 12 outer waters", "equation": "[Ga(H₂O)₆]³⁺ + C₅H₅N ⇌ [Ga(C₅H₅N)(H₂O)₅]³⁺ + H₂O", "known_error": "Against 553 binding constants that were measured, or follow from measured constants, ωB97M-V's values with 12 outer waters were 2.5 powers of ten off on average (50% of their mean size), with a mean error of +1.8. The other methods' average misses were: PBE0-D3(BJ) 3.3, r²SCAN-D4 2.9, CCSD(T) 2.5 (on 131). Between like-charged cases that differ only in the ion or the ligand, the 2741 changes were off by 67% of their measured mean size, and 92% of the 1754 of a power of ten or more had the right sign. Within one oxidation state, the 2708 changes were off by 67% of their measured mean size, and 92% of the 1736 of a power of ten or more had the right sign. The check of ωB97M-V, whose marks were 2 powers of ten, 50% and 85%, was missed. For the 270 with a ligand that we class, like this one, as binding by one donor, the mean error was +0.3, with a standard deviation of 1.9. For the 7 with this ion, the mean error was +3.3, with a standard deviation of 3.2. Too few have this case's charges or this ligand to give an error for those.", "scatter": "Independent searches of one solute's outer waters scatter by about 6 kJ/mol, which here is a standard deviation of about 1.3 in the value.", "log₁₀ K of binding": {"ωB97M-V": 4.0, "PBE0-D3(BJ)": 4.3, "r²SCAN-D4": 3.6, "CCSD(T)": 4.1}, "agreement": "The 4 methods agree in sign, and span 0.7, or 17% of ωB97M-V's value. They share the structures and the model of the water, whose errors aren't in that spread."}, {"model": "with no outer waters", "equation": "[Ga(H₂O)₆]³⁺ + C₅H₅N ⇌ [Ga(C₅H₅N)(H₂O)₅]³⁺ + H₂O", "known_error": "Against 553 binding constants that were measured, or follow from measured constants, ωB97M-V's values with no outer waters were 9.3 powers of ten off on average (185% of their mean size), with a mean error of +9.3. The other methods' average misses were: PBE0-D3(BJ) 10.0, r²SCAN-D4 10.1, LC-ωPBE-D3(BJ) 10.4, CCSD(T) 9.1 (on 188). Between like-charged cases that differ only in the ion or the ligand, the 2741 changes were off by 121% of their measured mean size, and 93% of the 1754 of a power of ten or more had the right sign. Within one oxidation state, the 2708 changes were off by 120% of their measured mean size, and 93% of the 1736 of a power of ten or more had the right sign. The check of ωB97M-V, whose marks were 2 powers of ten, 50% and 85%, was missed. For the 270 with a ligand that we class, like this one, as binding by one donor, the mean error was +6.9, with a standard deviation of 5.1. For the 7 with this ion, the mean error was +16.2, with a standard deviation of 8.6. Too few have this case's charges or this ligand to give an error for those.", "log₁₀ K of binding": {"ωB97M-V": 3.6, "PBE0-D3(BJ)": 4.2, "r²SCAN-D4": 3.6, "LC-ωPBE-D3(BJ)": 4.8, "CCSD(T)": 3.8}, "agreement": "The 5 methods agree in sign, and span 1.2, or 33% of ωB97M-V's value. They share the structures and the model of the water, whose errors aren't in that spread.", "in_another_continuum": {"ωB97M-V in C-PCM": 5.7}}], "free_energy's_parts_kJ_per_mol": {"ωB97M-V energy in a vacuum": -214.0, "ωB97M-V SMD solvation": 176.6, "B3LYP-D4 nuclear motion, with spin and symmetry": 16.7, "total with no outer waters": -20.7, "ωB97M-V change to the model with outer waters": -1.8, "total with 12 outer waters": -22.6}, "species": [{"species": "[Ga(H₂O)₆]³⁺", "spin": "singlet", "coordination_number": 6, "shape": "octahedral", "bonds_to_the_centre": [{"donor": "H₂O", "B3LYP-D4_lengths_Å": [1.991, 1.992, 1.993, 1.997, 1.997, 1.997], "ωB97M-V_bond_orders": [0.4, 0.4, 0.4, 0.41, 0.41, 0.41]}], "ωB97M-V_charges_e": {"Ga": 1.45, "H₂O, on average": 0.26}, "most_positive_proton": {"on": "O", "ωB97M-V_charge_e": 0.459, "B3LYP-D4_bond_length_Å": 0.974}, "ωB97M-V_levels_eV": {"highest filled": -13.334, "lowest empty": 0.024}, "ωB97M-V_dipole_D": 5.44, "ωB97M-V_SMD_solvation_energy_kJ_per_mol": -2002.0, "CCSD_T1_diagnostic": 0.0099, "B3LYP-D4_zero_point_energy_kJ_per_mol": 399.4, "symmetry_number": 24, "searched": {"relaxations by the learned potential": 264, "constitutions ranked by DFT": 7, "forms that DFT began to relax": 4}, "its_clusters_with_outer_waters": [{"hydrogen_bonds_given_to_the_outer_waters": 12, "hydrogen_bonds_taken_from_them": 1, "ωB97M-V_charge_on_them_e": 1.03, "B3LYP-D4_bonds_to_the_centre_Å": {"H₂O": [1.981, 1.985, 1.989, 1.994, 2.031, 2.034]}, "ωB97M-V_chemical_potential_less_that_with_no_outer_waters_kJ_per_mol": -91.6}, {"hydrogen_bonds_given_to_the_outer_waters": 12, "hydrogen_bonds_taken_from_them": 2, "ωB97M-V_charge_on_them_e": 1.04, "B3LYP-D4_bonds_to_the_centre_Å": {"H₂O": [1.981, 1.982, 1.991, 1.997, 2.013, 2.026]}, "ωB97M-V_chemical_potential_less_that_with_no_outer_waters_kJ_per_mol": -92.7}, {"hydrogen_bonds_given_to_the_outer_waters": 12, "hydrogen_bonds_taken_from_them": 1, "ωB97M-V_charge_on_them_e": 1.04, "B3LYP-D4_bonds_to_the_centre_Å": {"H₂O": [1.988, 1.988, 1.991, 1.993, 2.008, 2.031]}, "ωB97M-V_chemical_potential_less_that_with_no_outer_waters_kJ_per_mol": -103.5}]}, {"species": "C₅H₅N", "spin": "singlet", "ωB97M-V_most_negative_donor's_charge_e": -0.41, "ωB97M-V_levels_eV": {"highest filled": -9.622, "lowest empty": 1.202}, "ωB97M-V_dipole_D": 3.32, "ωB97M-V_SMD_solvation_energy_kJ_per_mol": -19.4, "CCSD_T1_diagnostic": 0.0114, "B3LYP-D4_zero_point_energy_kJ_per_mol": 232.2, "symmetry_number": 2, "searched": {"relaxations by the learned potential": 88, "constitutions ranked by DFT": 1, "forms that DFT began to relax": 1}, "its_clusters_with_outer_waters": [{"hydrogen_bonds_given_to_the_outer_waters": 0, "hydrogen_bonds_taken_from_them": 1, "ωB97M-V_charge_on_them_e": -0.12, "ωB97M-V_chemical_potential_less_that_with_no_outer_waters_kJ_per_mol": 17.3}, {"hydrogen_bonds_given_to_the_outer_waters": 0, "hydrogen_bonds_taken_from_them": 1, "ωB97M-V_charge_on_them_e": -0.11, "ωB97M-V_chemical_potential_less_that_with_no_outer_waters_kJ_per_mol": 18.2}, {"hydrogen_bonds_given_to_the_outer_waters": 0, "hydrogen_bonds_taken_from_them": 2, "ωB97M-V_charge_on_them_e": -0.12, "ωB97M-V_chemical_potential_less_that_with_no_outer_waters_kJ_per_mol": 18.0}]}, {"species": "[Ga(C₅H₅N)(H₂O)₅]³⁺", "spin": "singlet", "coordination_number": 6, "shape": "octahedral", "opposite_each_other": ["H₂O and H₂O", "H₂O and H₂O", "H₂O and ring N of C₅H₅N"], "bonds_to_the_centre": [{"donor": "ring N of C₅H₅N", "B3LYP-D4_lengths_Å": [2.017], "ωB97M-V_bond_orders": [0.48]}, {"donor": "H₂O", "B3LYP-D4_lengths_Å": [2.013, 2.014, 2.016, 2.018, 2.03], "ωB97M-V_bond_orders": [0.39, 0.4, 0.4, 0.39, 0.39]}], "ωB97M-V_charges_e": {"Ga": 1.38, "C₅H₅N": 0.35, "H₂O, on average": 0.25}, "most_positive_proton": {"on": "O", "ωB97M-V_charge_e": 0.457, "B3LYP-D4_bond_length_Å": 0.974}, "ωB97M-V_levels_eV": {"highest filled": -10.341, "lowest empty": 0.127}, "ωB97M-V_dipole_D": 14.64, "ωB97M-V_SMD_solvation_energy_kJ_per_mol": -1814.0, "CCSD_T1_diagnostic": 0.0112, "B3LYP-D4_zero_point_energy_kJ_per_mol": 573.6, "symmetry_number": 4, "searched": {"relaxations by the learned potential": 176, "constitutions ranked by DFT": 3, "forms that DFT began to relax": 7}, "B3LYP-D4_harmonic_wavenumbers_cm⁻¹": "37 64 82 86 93 110 137 148 164 168 183 196 203 218 228 244 245 246 336 354 394 402 407 418 445 459 470 472 484 500 662 669 700 731 739 750 752 783 811 886 979 1017 1046 1052 1062 1092 1109 1154 1237 1330 1388 1488 1522 1589 1590 1598 1602 1625 1627 1674 3207 3224 3226 3238 3245 3710 3712 3714 3716 3720 3782 3785 3787 3788 3789", "B3LYP-D4_atoms_Å": "Ga 0.000 0.000 0.000; C 0.315 2.533 1.467; C 0.241 3.421 2.532; C -0.289 2.978 3.746; C -0.726 1.656 3.853; C -0.617 0.819 2.750; N -0.105 1.253 1.577; H 0.721 2.837 0.502; H 0.596 4.444 2.402; H -0.362 3.656 4.599; H -1.148 1.266 4.780; H -0.944 -0.220 2.793; O -0.495 1.448 -1.314; O -1.939 -0.508 0.201; O 1.966 0.316 -0.317; O 0.489 -1.569 1.162; O 0.040 -1.297 -1.561; H -2.580 0.199 0.394; H 2.413 1.110 0.027; H -1.340 1.336 -1.785; H 0.677 -2.031 -1.515; H -0.094 -2.348 1.127; H 0.173 1.687 -1.982; H 0.109 -0.916 -2.455; H 2.288 0.182 -1.226; H 1.404 -1.892 1.084; H -2.317 -1.043 -0.519", "its_clusters_with_outer_waters": [{"hydrogen_bonds_given_to_the_outer_waters": 10, "hydrogen_bonds_taken_from_them": 1, "ωB97M-V_charge_on_them_e": 0.89, "B3LYP-D4_bonds_to_the_centre_Å": {"ring N of C₅H₅N": [2.065], "H₂O": [1.984, 1.993, 1.998, 2.017, 2.026]}, "ωB97M-V_chemical_potential_less_that_with_no_outer_waters_kJ_per_mol": -89.0}], "the_first_cluster's_B3LYP-D4_atoms_Å": "Ga 0.000 0.000 0.000; C 0.068 2.630 1.398; C -0.186 3.582 2.378; C -0.951 3.220 3.489; C -1.434 1.912 3.580; C -1.137 1.014 2.561; N -0.400 1.370 1.492; H 0.658 2.868 0.514; H 0.212 4.592 2.265; H -1.168 3.947 4.275; H -2.035 1.584 4.429; H -1.492 -0.015 2.591; O -0.300 1.394 -1.426; O -1.948 -0.447 0.001; O 1.900 0.565 0.062; O 0.306 -1.450 1.333; O 0.319 -1.369 -1.459; H -2.585 0.315 -0.126; H 2.443 0.424 0.882; H -1.099 1.205 -1.994; H 1.188 -1.861 -1.419; H -0.338 -2.220 1.303; H 0.456 1.483 -2.065; H 0.187 -1.081 -2.404; H 2.506 0.339 -0.704; H 1.225 -1.836 1.367; H -2.222 -1.215 -0.559; O -0.172 -0.613 -3.990; H -0.301 -1.283 -4.678; H -1.042 -0.164 -3.854; O -2.305 0.790 -3.098; H -3.017 0.265 -2.700; H -2.745 1.562 -3.539; O -3.503 2.935 -4.241; H -3.545 2.903 -5.210; H -3.040 3.765 -4.044; O 3.769 0.083 1.908; H 4.503 0.355 1.296; H 3.920 0.529 2.755; O 5.463 0.770 -0.081; H 4.870 0.511 -0.822; H 6.267 0.242 -0.200; O -2.200 -2.759 -1.334; H -2.802 -3.080 -2.023; H -1.332 -2.628 -1.758; O 2.684 -2.573 -1.315; H 2.799 -3.468 -1.668; H 2.838 -2.630 -0.339; O -1.437 -3.442 1.242; H -1.792 -3.386 0.328; H -1.026 -4.318 1.304; O 1.622 1.310 -3.359; H 1.070 0.647 -3.836; H 1.770 2.041 -3.979; O 2.812 -2.388 1.397; H 3.040 -3.096 2.017; H 3.289 -1.576 1.701; O -3.507 1.672 -0.215; H -4.452 1.522 -0.051; H -3.465 2.024 -1.119; O 3.535 -0.017 -1.929; H 3.337 -0.978 -1.950; H 2.971 0.417 -2.611"}], "run_times": ["a search by a learned potential (OrbMol-v2, with a cheap continuum), with single points by B3LYP-D4 in C-PCM water in PySCF, 3 runs (3 to 22 atoms): 18 to 231 s each on 8 vCPUs (AMD EPYC).", "relaxation of the likeliest forms by B3LYP-D4 in C-PCM water, in PySCF, 2 runs (19 to 27 atoms): 287 to 675 s each on 8 vCPUs (AMD EPYC).", "a search by a learned potential (OrbMol-v2, with a cheap continuum), with single points and forces by B3LYP-D4 in C-PCM water in PySCF, 2 runs (22 to 27 atoms): 124 to 1,032 s each on 8 vCPUs (AMD EPYC, Intel Xeon).", "relaxation of the likeliest forms by B3LYP-D4 in C-PCM water, in PySCF, 2 runs (3 to 11 atoms): 17 to 36 s each on 4 vCPUs (AMD EPYC).", "vibrations by B3LYP-D4 in C-PCM water, in PySCF, 2 runs (3 to 11 atoms): 5 to 100 s each on 4 vCPUs (AMD EPYC, Intel Xeon).", "def2-TZVPD single points in PySCF, in four functionals in SMD water, and in ωB97M-V also in C-PCM and a vacuum, 8 runs (3 to 27 atoms): 11 to 1,388 s each on 4 vCPUs (AMD EPYC, Intel Xeon).", "vibrations by B3LYP-D4 in C-PCM water, in PySCF, 2 runs (19 to 27 atoms): 291 to 904 s each on 16 vCPUs (Intel Xeon).", "a search of outer waters by a learned potential (OrbMol-v2, with a cheap continuum), 7 runs (47 to 63 atoms): 677 to 1,247 s each on 32 vCPUs (AMD EPYC, Intel Xeon).", "relaxation with outer waters by B3LYP-D4 in C-PCM water, in PySCF, 7 runs (47 to 63 atoms): 715 to 1,534 s each on 16 vCPUs (AMD EPYC, Intel Xeon).", "vibrations with outer waters by B3LYP-D4 in C-PCM water, in PySCF, 12 runs (47 to 63 atoms): 1,413 to 2,632 s each on 32 vCPUs (AMD EPYC, Intel Xeon).", "def2-TZVPD single points in PySCF, in three functionals in SMD water, 6 runs (47 to 55 atoms): 808 to 1,051 s each on 16 vCPUs (AMD EPYC, Intel Xeon).", "def2-TZVPD single points in PySCF, in three functionals in SMD water (63 atoms): 1,078 s on 32 vCPUs (AMD EPYC)."]}